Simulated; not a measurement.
{"material": "amorphous Ta₆₇Hf₁₈Si₁₅ oxide", "family": "amorphous high-κ oxides", "design": {"base": "Ta", "second": "Si", "second_percent": 15, "third": "Hf", "third_percent": 18, "fourth": null, "fourth_percent": 0, "nitrogen": 0}, "nominal_atomic_percent": {"Hf": 5.4, "O": 70.01, "Si": 4.5, "Ta": 20.09}, "method": "The learned potential PET-MAD-S 1.6 cooled 6 melts of about 100 atoms (starting temperature 4200 to 4400 K) at 93 to 97 K/ps, with its pressure corrected to DFT's, to 45% of their starting temperature, and then to 300 K in a few ps. r²SCAN+rVV10 then relaxed each glass's atoms and volume at 0 K. Springs kept the hot anions from pairing. So fast a quench leaves more disorder than a real glass has, and the composition may really crystallise or unmix. VASP then calculated the cells in r²SCAN+rVV10 at one k-point, without spin. A cell counts as relaxed if no force is over 0.15 eV/Å. A learned potential proposes how the ions follow a strain or a field, and directions in which it slides are pinned. That can leave one cell's modulus a fifth too high. The moduli are Voigt's averages, an upper bound. Neighbours are counted within 1.32 times the cation's usual distance to its three nearest anions, and their means are over the cations. The mean bond length averages each kind of bond's median. The formation energy is from the elements' crystals and molecules, whose runs had their own cutoff and k-meshes, with no correction. The electrons' responses are plain r²SCAN's. The spectrum is of independent electrons on a finer mesh, with the empty bands raised by HSE06's shift. Tauc's line is fitted where α is 30,000 to 200,000 per cm, and no gap is given where it ends well below the cells' lowest transitions. The index is at 633 nm, from ε∞ in a finite field, with that spectrum's dispersion.", "check_against_measurements": {"summary": "Against measurements on dense films and bulk glasses of oxides and oxynitrides, this method's mean error, and its root-mean-square error in a change, were: density 1% low and 5% (45 cases); Young's modulus 18% low and 21% (29 cases); index 1% high and 3% (34 cases); dielectric constant κ 3% low and 37% (76 cases); Tauc gap 13% low and 23% (31 cases, and 1 with no value). Over amorphous materials of all sorts, they were 1% high and 2% for 50 bond lengths, and 1% high and 13% for 53 coordination numbers. No formation energy or thermal conductivity was compared.", "properties": {"density": {"bar": "met", "least_change_taken_as_resolved": "12%"}, "Young's modulus": {"bar": "missed, with an error in a change of 21% (23% among films), against a bar of 11% and 64% for predicting no change", "least_change_taken_as_resolved": "26%"}, "refractive index": {"bar": "missed, with an error in a change of 4.1% among films, against a bar of 3.5% and 19% for predicting no change", "least_change_taken_as_resolved": "7%"}, "dielectric constant κ": {"bar": "missed, with an error in a change of 37% (45% among films), against a bar of 15% and 90% for predicting no change", "least_change_taken_as_resolved": "57%"}, "Tauc gap": {"bar": "missed, with an error in a change of 23%, against a bar of 9% and 39% for predicting no change", "least_change_taken_as_resolved": "26%"}, "mean bond length": {"bar": "missed, with an error in a change of 2.7% among films, against a bar of 2% and 22% for predicting no change", "least_change_taken_as_resolved": "4%"}, "mean coordination number": {"bar": "missed, with an error in a change of 13% (15% among films), against a bar of 10% and 69% for predicting no change", "least_change_taken_as_resolved": "17%"}}}, "density_g_per_cm3": {"mean": 6.973, "standard_error": 0.043, "cells": 6}, "youngs_modulus_gpa": {"mean": 90.638, "standard_error": 3.84, "cells": 5}, "refractive_index": {"mean": 2.001, "standard_error": 0.007, "cells": 4}, "static_dielectric_constant": {"mean": 15.731, "standard_error": 0.405, "cells": 4}, "tauc_gap_ev": {"mean": 4.85, "standard_error": 0.056, "cells": 4}, "mean_coordination": {"mean": 5.458, "standard_error": 0.047, "cells": 6}, "mean_bond_length_angstrom": {"mean": 1.943, "standard_error": 0.004, "cells": 6}, "formation_energy_ev_per_atom": {"mean": -3.121, "standard_error": 0.006, "cells": 6}, "reuss_lower_bound_on_youngs_modulus_gpa": 76.375, "neighbours": {"Hf": {"O": {"number": 6.188, "median_distance_angstrom": 2.096}}, "O": {"Hf": {"number": 0.474, "median_distance_angstrom": 2.096}, "Si": {"number": 0.258, "median_distance_angstrom": 1.623}, "Ta": {"number": 1.605, "median_distance_angstrom": 1.949}}, "Si": {"O": {"number": 4.0, "median_distance_angstrom": 1.623}}, "Ta": {"O": {"number": 5.592, "median_distance_angstrom": 1.949}}}, "spectrum": {"note": "Near and below the gap it includes the defect states that so fast a quench leaves.", "photon_energy_ev": [3.8, 4.3, 4.8, 5.3, 5.8, 6.3, 6.8, 7.3, 7.8], "epsilon_2": [0.0, 0.0, 0.025, 0.487, 2.028, 3.871, 4.712, 4.744, 4.368]}, "notes_on_the_results": {"remarks": ["Cell 4 gave no elastic constants. They came out unstable, which this method's noise can cause.", "HSE06's highest filled and lowest empty levels at Γ, which may be a defect's, lie 4.65, 4.47, 5.08, 4.85 eV apart in the cells. It puts the six levels on each side of the gap 1.07 eV further apart, on average, than r²SCAN does.", "Tauc's line is fitted to the cells' mean r²SCAN spectrum of independent electrons, raised by that much, where α is 30,000 to 200,000 cm⁻¹. α first reaches 10,000 cm⁻¹ at 5.05 eV and 100,000 cm⁻¹ at 5.50 eV.", "The cells' own indices are 2.020, 1.991, 1.992, 2.002, and those cells' mean density is 6.977 g/cm³."]}, "run_times": ["melt and quench on the learned potential PET-MAD-S 1.6 (with VASP's single points, to correct its pressure), 6 runs (97 to 100 atoms): 6,033 to 11,627 s each on 4 vCPUs (AMD EPYC).", "r²SCAN+rVV10 relaxation in VASP, 6 runs (97 to 100 atoms): 352 to 1,054 s each on 16 vCPUs (AMD EPYC, Intel Xeon).", "r²SCAN response to a field in VASP, 4 runs (100 atoms): 1,323 to 2,831 s each on 16 vCPUs (AMD EPYC, Intel Xeon).", "r²SCAN response to a field in VASP (again, by damped steps, as the Born charges had missed their sum rule) (100 atoms): 3,923 s on 16 vCPUs (AMD EPYC).", "r²SCAN+rVV10 force constants in VASP, 4 runs (100 atoms): 520 to 1,128 s each on 16 vCPUs (AMD EPYC, Intel Xeon).", "r²SCAN+rVV10 elastic constants in VASP, 5 runs (97 to 100 atoms): 737 to 1,264 s each on 16 vCPUs (AMD EPYC, Intel Xeon).", "HSE06 levels in VASP, 4 runs (100 atoms): 171 to 410 s each on 16 vCPUs (AMD EPYC, Intel Xeon).", "r²SCAN optical spectrum in VASP, 4 runs (100 atoms): 590 to 968 s each on 16 vCPUs (AMD EPYC, Intel Xeon).", "r²SCAN+rVV10 elastic constants in VASP, with no result: 793 s on 16 vCPUs (AMD EPYC)."]}